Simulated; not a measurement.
{"formula": "La2ScTaO7", "space_group": "Imma", "property": "refractive index and optical absorption", "method": {"name": "r²SCAN by independent particles, moved to HSE06's gap, without excitons, local fields, phonons or spin–orbit coupling", "program": "dft", "known_error": "In our tests on 54 crystals with direct gaps over 1.2 eV, it missed the refractive index measured below the gap by 3% on average, while Abbe numbers were about a quarter too high, and absorption near the edge was often only half the measured."}, "notes": ["r²SCAN misplaces the f levels of La, so the transitions from or to them are unreliable.", "The onsets share the error of HSE06's gap. In our tests on 35 oxides of early transition metals to which it gave over 4 eV, HSE06's gap was always wider than the measured one, mostly an edge of absorption, by 1.0 eV on average.", "The remaining notes are on the crystal's structure and ground state.", "In a wide-gap oxide of Ti, V, Nb, Ta, Mo or W, the gap in r²SCAN is typically 0 to 15% below the measured edge of absorption, by our tests."], "caution": "Some of these results are doubtful; see the notes after them.", "structure": {"cell": {"a": 7.511, "b": 7.59, "c": 10.667}, "sites": [["La", "4a", 0, 0, 0], ["La", "4c", 0.25, 0.25, 0.25], ["Sc", "4d", 0.25, 0.25, 0.75], ["Ta", "4b", 0, 0, 0.5], ["O", "4e", 0, 0.25, 0.1281], ["O", "4e", 0, 0.25, 0.4371], ["O", "4e", 0, 0.25, 0.8415], ["O", "16j", 0.1931, 0.0375, 0.624]], "relaxed_in": "r²SCAN", "starting_structure": "a guess, made by putting other elements into another crystal's structure, and relaxing or resizing it with learned potentials"}, "values": {"refractive_index_at_long_wavelengths": 2.05, "electronic_permittivity": 4.2, "refractive_index_at_589_nm": 2.09, "refractive_index_at_589_nm_by_polarisation": {"along a": 2.11, "along b": 2.07, "along c": 2.1}, "birefringence_at_long_wavelengths": 0.041, "birefringence_at_589_nm": 0.045, "abbe_number": 37, "onset_of_direct_absorption_at_1_per_μm_eV": 5.25, "onset_above_band_gap_eV": 0.18, "onset_of_direct_absorption_at_10_per_μm_eV": 5.88, "direct_absorption_at_589_nm_per_μm": 0, "efficiency_of_an_ideal_solar_cell_0.5_μm_thick_by_direct_absorption_percent": 0.0}, "ground_state": {"method": "r²SCAN", "program": "dft", "energy_above_hull_meV_per_atom": 0, "magnetic_order": "none"}, "notes_on_the_results": {"notes": ["Every transition is moved up by 1.09 eV, which makes the least direct gap 5.10 eV, as in HSE06. The band gap in HSE06 is 5.07 eV, and without phonons nothing is absorbed between the two.", "The transition across r²SCAN's least direct gap, at Γ, is weak: its Kane energy 2|p|²/m is 0.28 eV, as a mean over polarisations (0.00 along a, 0.83 along b and 0.00 along c). That is summed over the 2 transitions within about 0.03 eV of the lowest. The first transition at that point whose mean Kane energy is 1 eV or more lies 0.84 eV higher.", "The polarisations' onsets lie close together: their spread, from where one reaches 1 per μm to where all do, is 0.07 eV.", "Up to 12 eV, the mean ε₂, smoothed, has peaks of 6.0 at 7.2 eV and 6.3 at 9.5 eV.", "Spin–orbit coupling, which is left out, narrows the least direct gap by 0.11 eV, and may move the onsets by as much."]}, "run_times": {"this_property": ["HSE06 single point with band energies (22 atoms, 16 k-points, bands at 4 k-points): 22 s on 16 vCPUs (AMD EPYC).", "r²SCAN single point with independent-particle optics, 2 runs (22 atoms, 72 k-points): 43 s (1 k-point for the optics, 106 empty bands) and 13 min (134 empty bands) on 4 vCPUs (AMD EPYC).", "Together these used 60 vCPU-minutes."]}}